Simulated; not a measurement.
{"property": "adsorption energy", "adsorbate": "tBuOH", "adsorbate_name": "tert-butanol", "adsorbate_formula": "C4H10O", "surface": "bare C54-TiSi₂(001)", "series": ["Adsorption of water and the alcohols, ROH, on bare C54-TiSi₂(001), changing the group R", "Adsorption of tBuOH on bare silicides and aluminides, changing the compound"], "definition": "The energy of the slab with one adsorbate, less those of the relaxed clean slab and the free adsorbate, so that a negative one means binding. It has no zero-point, thermal or spin–orbit term.", "method": "Plane-wave PAW DFT, with a dipole correction and Gaussian smearing of 0.2 eV, extrapolated to none. r²SCAN+rVV10 relaxed the slabs at a cutoff of 570 eV with a shifted 2×2 mesh, and their energies are single points with a Γ-centred 3×3 mesh. rev-vdW-DF2, vdW-DF2 and optB88-vdW each relaxed the lowest structure and its references again, with no search of its own (so a looser form may be lower in it) and with the slab scaled to its own lattice, at 510 eV (570 for vdW-DF2 and optB88-vdW). The free adsorbate is in a box, at Γ with 0.01 eV of smearing, relaxed from a conformer that the learned potential OrbMol chose. The DFT code's cutoffs are the middle of a smooth edge, and its single points have its search for lower electronic states. The slab's runs have no spin.", "slab": "The slab was cut from the bulk crystal, with 4 atomic layers. The lowest 2 are held at the bulk's places. Its cell has 32 Ti and 64 Si, and one adsorbate on one side, which is 0.64 per nm².", "search": "The learned potential PET-MAD with D3 and another learned potential proposed poses from 240 starts and 48 further moves. DFT took a few steps in 10 trials, and went on to relax 4. The search was for the whole molecule, and didn't look for its reactions, whose products may lie much lower. Starts were put in contact, so a barrier may lie between the gas and a structure here.", "known_errors": "This sort of face wasn't checked against measurements. On others r²SCAN+rVV10 mostly bound small adsorbates too strongly, with mean errors of 23% for atoms, radicals and CO on bare metals, 31% for other molecules there and 41% on bare conducting compounds. Against the RPA on its own structures, on Cu, Ru, Mo and TiN, r²SCAN+rVV10 bound molecules more strongly by 0.42 eV on average (44%, in 38 cases), and atoms and radicals by 0.45 eV (12%, in 17). rev-vdW-DF2 did so by 21% and 13%. In 70 random cases, two searches that were at least as thorough as this one differed by over 0.05 eV in five (by up to 1.2 eV, or about 50%), and in a sixth only one of them found a minimum with the molecule whole. So a lower structure is missed in a few per cent or more. In 25 cases, 1.3 to 2 times the area moved the energy by 0.02 eV on average (1%), and 0.19 at most. On ten metallic faces two more held layers moved CO's and O's energies by 0.06 eV on average (2%), and by 0.13 at most.", "notes": ["This four-layer slab takes a slight (2×1) distortion, which is calculated and not a measured one.", "The energies here count from a higher, metastable form."], "adsorption_energy_eV": {"r²SCAN+rVV10": -1.28, "rev-vdW-DF2": -1.2, "vdW-DF2": null, "optB88-vdW": null}, "why_null": {"vdW-DF2": "The slab doesn't keep its form in that functional, where atoms of the clean one moved by up to 1.0 Å.", "optB88-vdW": "The slab doesn't keep its form in that functional, where atoms of the clean one moved by up to 1.2 Å."}, "agreement": "The 2 functionals agree on the sign. They span 0.08 eV, or 6% of r²SCAN+rVV10's value.", "log10_of_the_desorption_rate_per_s": {"about": "Only an estimate, which takes the binding energy for the barrier. Its prefactor of 1e16 per second is assumed, and could be off by two or three powers of ten. Each 0.1 eV of error in the energy is about another, and r²SCAN+rVV10 mostly binds too strongly, so the true rate is probably higher, and may lie outside the range. A reaction may come first.", "150 °C": {"r²SCAN+rVV10": 1, "range_over_the_functionals": [1, 2]}, "300 °C": {"r²SCAN+rVV10": 5, "range_over_the_functionals": [5, 5]}}, "in_r²SCAN+rVV10": {"geometry": {"about": "A bond here is a distance within 0.4 Å of the sum of two covalent radii, or 0.3 Å with H.", "binding": "Its O is bonded to 1 Ti of the surface.", "bonds_to_the_surface": {"adsorbate O (which had bonds to 1 C and 1 H) to surface Ti": {"ang": [2.15], "bond_index_ICOBI": [0.31]}}, "height_of_its_lowest_O_over_the_outermost_Si_and_Ti_ang": 2.25, "its_most_changed_bonds_free_and_adsorbed_ang": {"C–O": [[1.438, 1.474]]}, "angles_free_and_adsorbed_deg": {"at its bonded O": [[107.7], [109.0]]}, "largest_move_in_the_slab_but_for_H_ang": {"Ti": 0.14}, "shortest_distance_to_its_periodic_images_ang": 8.68}, "parts_of_the_energy_eV": {"straining_the_slab": 0.08, "straining_the_adsorbate": 0.05, "joining_the_two_in_those_shapes": -1.41}, "rVV10's_term_within_the_whole_eV": -0.33, "bader_charges_e": {"net_on_the_adsorbate's_atoms": -0.03, "at_its_closest_bonds_before_and_after": {"adsorbate O (which had bonds to 1 C and 1 H)": [-1.11, -1.19], "surface Ti": [1.23, 1.36]}}, "dipole_of_the_free_adsorbate_debye": 1.57, "work_function_clean_and_covered_eV": [3.84, 3.17], "d_band_centre_of_the_clean_site_from_the_fermi_level_eV": {"Ti": 0.97}, "other_relaxed_structures": [{"binding": "Its O is bonded to 1 Ti of the surface. Within the slab 3 Si–Si bonds opened and 4 Si–Si bonds formed.", "closest_bonds": ["adsorbate O (which had bonds to 1 C and 1 H) to surface Ti, 2.15 Å"], "energy_from_the_same_zero_eV": -1.28}], "structure": {"about": "In Å, from the slab's nearest atom, with z along the outward normal.", "cell_ang": [[12.547, 0.0, 0.0], [-1.763, 12.492, 0.0], [0.0, 0.0, 27.0]], "adsorbate": ["C -1.58 -1.06 3.33", "C -0.55 0.03 3.44", "C 0.52 -0.30 4.48", "C -1.18 1.39 3.70", "O 0.15 0.10 2.14", "H -2.10 -1.17 4.28", "H -1.11 -2.02 3.07", "H -2.31 -0.82 2.56", "H 0.99 -1.26 4.24", "H 1.29 0.47 4.51", "H 0.07 -0.37 5.47", "H -0.43 2.18 3.72", "H -1.90 1.63 2.91", "H -1.70 1.38 4.66", "H 0.94 0.65 2.23"], "nearest_atoms_of_the_slab": ["Ti 0.00 0.00 0.00", "Si 1.94 1.95 -0.06", "Si -2.70 0.71 -0.15", "Si 2.80 -0.43 -0.08", "Si -1.67 -2.36 -0.17", "Si -0.86 2.72 -0.05", "Ti -4.34 -1.64 -0.15", "Si 0.87 -2.46 -0.15", "Ti -3.59 3.14 -0.14", "Ti -0.75 -4.77 -0.14"]}}, "as_the_other_functionals_relaxed_it": {"rev-vdW-DF2": {"lattice_longer_by_percent": 0.6, "bond_from_its_O_to_Ti_ang": 2.16}}, "orbital_levels_from_the_vacuum_eV": {"about": "An empty level within 1.2 eV of the vacuum is left out.", "r²SCAN+rVV10": {"free_adsorbate": {"highest_filled": -6.47}}}, "runs_below": "They are those on the slab with its adsorbate, and any that ran out of memory. The references' had like inputs, and are left out with their warnings. The first steps were stopped after six on purpose, which the DFT code can call a failure.", "run_times": ["relaxations with a learned potential, and not DFT (111 atoms): 27 s on one shared H100.", "search for poses with the learned potential PET-MAD-S 1.6.0 and D3 (111 atoms): 975 s on 16 vCPUs (AMD EPYC).", "r²SCAN+rVV10 first steps from several poses in the DFT code, 3 runs (111 atoms): 1,109 to 1,389 s each on 8 vCPUs (Intel Xeon).", "r²SCAN+rVV10 relaxation, 4 runs (111 atoms): 164 to 870 s each on 8 vCPUs (AMD EPYC, Intel Xeon).", "r²SCAN+rVV10 single point, 4 runs (111 atoms): 431 to 696 s each on 16 vCPUs (AMD EPYC, Intel Xeon).", "rev-vdW-DF2 relaxation (111 atoms): 801 s on 8 vCPUs (AMD EPYC).", "rev-vdW-DF2 single point (111 atoms): 67 s on 16 vCPUs (AMD EPYC).", "vdW-DF2 relaxation (111 atoms): 1,947 s on 8 vCPUs (Intel Xeon).", "vdW-DF2 single point (111 atoms): 66 s on 16 vCPUs (AMD EPYC).", "optB88-vdW relaxation (111 atoms): 2,221 s on 8 vCPUs (Intel Xeon).", "optB88-vdW single point (111 atoms): 97 s on 16 vCPUs (Intel Xeon)."]}